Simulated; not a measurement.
{"formula": "ThOSe", "space_group": "P4/nmm", "property": "elastic stiffness", "method": {"name": "r²SCAN, from the stresses under strains of about 1% with the atoms relaxed, at 0 K", "program": "dft", "known_error": "In our tests of r²SCAN on semiconductors and insulators without moments, the bulk modulus was typically 6% from the measured one (167 crystals), and the shear modulus 4%, mostly too high (57)."}, "notes": ["The constants are the independent ones, in Voigt's notation, with x along a and y in the plane of a and b.", "The first three moduli are a polycrystal's, as Hill's means of Reuss's and Voigt's bounds, and they give the sound speeds and the Debye temperature. The hydrostatic bulk modulus is a single crystal's, in the limit of zero pressure. The minimum conductivity is Cahill's estimate of what vibrations alone would carry in the same solid fully disordered, at high temperature, and isn't the crystal's.", "An elastically stable crystal can still have unstable vibrations.", "The values leave out spin–orbit coupling.", "The remaining notes are on the crystal's structure and ground state.", "The gap in r²SCAN is typically 20 to 30% too narrow, by our tests.", "With spin–orbit coupling a gap in r²SCAN is usually too narrow, so it needn't be nearer the real one than the gap without."], "values": {"bulk_modulus_GPa": 125, "shear_modulus_GPa": 63.8, "young_modulus_GPa": 163, "poisson_ratio": 0.28, "elastically_stable": true, "elastic_constants_GPa": {"C11": 223, "C12": 92.3, "C13": 91.2, "C33": 150, "C44": 68.6, "C66": 85.2}, "density_g_per_cm3": 9.42, "hydrostatic_bulk_modulus_GPa": 122, "bulk_modulus_bounds_GPa": [122, 127], "shear_modulus_bounds_GPa": [61.6, 65.9], "universal_anisotropy_index": 0.38, "bulk_over_shear_modulus": 1.96, "young_moduli_along_x_y_z_GPa": [159, 159, 97.2], "linear_compressibilities_along_x_y_z_per_TPa": [1.92, 1.92, 4.33], "longitudinal_sound_speed_km_per_s": 4.72, "transverse_sound_speed_km_per_s": 2.6, "mean_sound_speed_km_per_s": 2.9, "debye_temperature_K": 322, "minimum_lattice_thermal_conductivity_W_per_m_K": 0.77}, "measured": ["Measured: Debye temperature 368 K (PbFCl type, calorimetric, extrapolated to 0 K).", "Measured: density 9.49 g/cm³ (PbFCl type, X-ray density, X-ray diffraction).", "Measured: density 9.61 g/cm³ (PbFCl type, directly measured density)."], "structure": {"origin_choice": 2, "cell": {"a": 4.038, "c": 7.071}, "sites": [["Th", "2c", 0.25, 0.25, 0.1876], ["O", "2a", 0.75, 0.25, 0], ["Se", "2c", 0.25, 0.25, 0.6384]], "relaxed_in": "r²SCAN", "starting_structure": "a measured one from the Crystallography Open Database"}, "ground_state": {"method": "r²SCAN", "program": "dft", "energy_above_hull_meV_per_atom": 0, "magnetic_order": "none"}, "run_times": {"this_property": ["r²SCAN relaxation in a fixed cell for the elastic constants, 4 runs (6 atoms, 150 k-points, 4 steps): 18 to 29 s each on 4 vCPUs (AMD EPYC), summing to 96 s."]}}